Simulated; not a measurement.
{"material": "amorphous SiO₂/largely crystalline HfO₂ with an oxide layer of 50% Eu and 50% Lu, at 10.9×10¹⁴ cations/cm²", "family": "thinner and thicker dipole layers between amorphous silica and largely crystalline hafnia", "design": {"dopant": "Eu", "codopant": "Lu", "share": 50, "cations": 12}, "added_cations_1e14_per_cm2": {"Eu": 5.44, "Lu": 5.44}, "method": "Learned potentials made this structure. NEP89 quenched the two films, and PET-MAD relaxed them, and then, with every mass set to 25 u, melted the middle of the stack at 5000 K, held it at 3200 K for 4.5 ps, cooled it to 1400 K in 9 ps and then to 100 K, and relaxed it. r²SCAN in VASP at 420 eV (PAW, Γ point, dipole correction) then relaxed it for up to 12 steps, towards 0.12 eV/Å. Atoms tagged 0 stayed where the potentials put them, and those tagged 2 moved as one body. A threshold shift is the vacuum step of a blank, which is the same stack with a layer of HfO₂, less this stack's. The learned potential is poor for open 4f shells, so it melted Y in place of Eu, and only the DFT relaxation tells the two apart. There Eu is trivalent, with its 4f electrons held in the core, so their levels are left out of the gap. Our DFT code has no PAW file of Eu, Gd or Yb with 4f in the core, so VASP calculated these cells. The undoped ones are our DFT code's. The blank's layer has as many cations as this one. What HSE06 adds to the blank is taken from a blank with eight. No cell was tested for whether bonds still join the silica to the hafnia.", "check_against_measurements": "At this dose the method failed its check. With La, Al and Y, mean shifts from the blank were 0.37 V off, where predicting no shift gives 0.29, though the three came out in the measured order. From the stack with no layer, which wasn't the check's zero, they were 0.20 V off. The measured values were interpolated or scaled from other doses, and the other elements and quantities are unchecked at this one. No measured shift was compared for Eu. No measured shift was compared for Lu.", "limits": "There is no silicon channel, gate metal or fixed charge, and the layer was put at the interface by hand. The potentials have no explicit long-range electrostatics. PET-MAD's energies favour large dipoles more than r²SCAN's do, so it probably exaggerates differences between layers. The slab's free faces can set its gap. The melt's height is fixed by an assumed volume for each oxide, which the added thickness mostly repeats.", "note": "This is one small glass. Its step scatters from glass to glass by 0.6 to 1.2 V, depending on the layer, so only the mean of many is a prediction. A state's shares are of its weight inside VASP's PAW spheres, and another division would give other shares.", "zero_of_the_shifts": "The blank only adds HfO₂ to HfO₂, which should shift nothing, yet its vacuum step lies 0.41 ± 0.05 V from that of the stack with no layer, for an unknown cause. So the zero of these shifts is unsure by about that much, and those from the blank were mostly more negative than the measured ones.", "threshold_shift_of_all_cells_V": {"mean": -0.545, "standard_error": 0.083, "cells": 128, "mean_from_the_stack_with_no_layer": -0.135}, "r2SCAN": {"vacuum_step_hafnia_less_silica_eV": -1.887, "slab_gap_eV": 4.303, "highest_filled_state_shares": {"O": 0.94, "Si": 0.0, "Hf": 0.02, "Eu": 0.01, "Lu": 0.03}, "lowest_empty_state_shares": {"O": 0.14, "Si": 0.0, "Hf": 0.85, "Eu": 0.0, "Lu": 0.0}, "threshold_shift_V": -0.105, "largest_force_left_eV_per_angstrom": 0.271, "dopants": {"Eu": {"effective_coordination_number": 5.64, "oxygen_bond_angstrom": 2.322, "share_of_its_oxygens_on_Si": 0.54, "share_of_its_oxygens_on_Hf": 0.42}, "Lu": {"effective_coordination_number": 5.02, "oxygen_bond_angstrom": 2.165, "share_of_its_oxygens_on_Si": 0.63, "share_of_its_oxygens_on_Hf": 0.37}}, "Si_O_Si_bridges": 34, "oxygens_on_one_Si": 28, "O_O_bonds": 0}, "structure_from_the_learned_potentials": {"cell_angstrom": [10.5, 10.5, 31.0], "elements": "O O Si O Si Si Si O O O O Si O O O O O O O Si O Si O Si O Si Si O O Si O Si O O O O O Si O O Si O Si Si O O Si O O O O Si Si O O O Si O Si O O O O O O O O Si O Si Si O Hf O O Hf O Hf O O Hf O Hf O O O O O Hf Hf O O Hf O O O O Hf O O Hf O O O O O O O Hf Hf O O O O Hf O Hf O Hf Hf O O Hf Hf Hf O O Hf O O Hf O Hf O O O O Hf O Hf O O O O O O Eu O O O O O O Eu O Eu Lu Lu O O O Eu Lu O Eu Lu Lu O O Lu O Eu O O", "tags": "011100011011011010010101011011011011110001000101111110110001100010011101221111111222212112211211212112111122122121222221122211212222211122112121111111111111111111111111111111", "positions_angstrom": [[1.367, 3.552, 9.166], [6.947, 0.572, 11.524], [6.88, 4.888, 9.674], [4.666, 6.013, 18.297], [2.68, 0.043, 7.371], [1.785, 3.06, 7.67], [7.221, 2.867, 6.055], [6.538, 8.489, 11.255], [8.971, 9.627, 11.092], [1.906, 1.447, 7.603], [0.801, 9.769, 12.099], [3.603, 7.801, 12.424], [5.672, 4.278, 8.758], [3.891, 3.04, 17.224], [4.043, 8.904, 13.558], [3.459, 10.0, 8.717], [3.07, 3.034, 14.318], [0.466, 3.497, 6.745], [2.461, 7.602, 8.697], [3.134, 2.658, 18.585], [6.526, 1.433, 5.654], [3.21, 6.168, 17.546], [8.234, 2.994, 7.407], [7.432, 9.738, 10.728], [9.153, 5.465, 6.677], [6.329, 6.994, 11.84], [7.248, 1.513, 18.174], [6.089, 9.77, 6.888], [8.351, 0.055, 13.848], [7.394, 1.075, 13.006], [8.081, 5.749, 8.996], [10.463, 9.004, 10.972], [6.13, 1.186, 13.997], [5.876, 3.805, 6.268], [2.07, 2.554, 11.717], [1.248, 4.956, 11.341], [6.154, 5.942, 10.646], [1.107, 3.471, 10.77], [10.291, 7.312, 7.99], [7.688, 7.738, 7.465], [4.943, 3.433, 7.579], [5.048, 9.532, 18.38], [8.811, 6.591, 7.798], [9.366, 3.856, 6.525], [3.839, 0.305, 6.223], [3.67, 8.311, 10.881], [5.399, 0.698, 6.62], [4.192, 0.084, 15.628], [10.073, 2.896, 10.926], [9.261, 4.748, 12.602], [8.362, 6.235, 15.383], [2.195, 2.087, 13.28], [8.78, 3.505, 11.665], [5.242, 8.067, 8.678], [7.586, 3.761, 10.609], [7.338, 6.699, 13.022], [3.756, 8.474, 9.249], [8.5, 3.417, 5.135], [6.584, 8.789, 8.055], [1.916, 9.509, 15.04], [0.77, 1.769, 13.996], [1.533, 9.385, 7.075], [3.312, 3.668, 7.368], [7.314, 9.8, 9.104], [3.066, 0.713, 13.236], [0.505, 9.265, 9.467], [5.182, 1.82, 7.81], [9.371, 7.495, 15.472], [8.194, 2.513, 12.86], [3.296, 10.1, 14.358], [1.046, 8.33, 8.253], [2.254, 7.116, 12.984], [8.376, 9.705, 24.33], [4.878, 0.64, 25.857], [3.411, 3.663, 19.91], [0.363, 6.128, 12.613], [1.328, 9.372, 22.183], [4.879, 5.473, 20.477], [8.373, 9.418, 22.25], [4.93, 9.429, 22.138], [10.071, 2.921, 21.692], [10.124, 5.573, 24.049], [1.372, 4.454, 24.334], [3.126, 0.317, 24.046], [3.124, 5.564, 24.039], [8.428, 0.337, 18.358], [10.126, 0.322, 24.038], [4.842, 4.181, 22.162], [1.271, 5.529, 20.284], [6.626, 7.04, 25.431], [1.374, 0.639, 25.859], [3.088, 6.428, 20.358], [4.929, 10.435, 20.248], [1.372, 3.081, 25.808], [8.155, 6.975, 18.43], [8.375, 6.893, 21.69], [4.871, 3.082, 25.812], [8.307, 5.765, 20.01], [3.124, 3.038, 23.852], [6.75, 9.372, 20.278], [6.631, 2.916, 21.67], [8.373, 5.892, 25.865], [10.275, 6.811, 19.927], [10.116, 3.382, 16.304], [1.288, 6.862, 21.938], [1.354, 4.216, 21.977], [10.125, 8.296, 23.852], [6.625, 8.294, 23.848], [6.589, 8.034, 21.8], [10.126, 7.043, 25.436], [4.875, 5.891, 25.854], [4.861, 6.872, 22.04], [10.126, 3.046, 23.851], [8.42, 4.144, 22.185], [3.126, 7.037, 25.427], [3.125, 8.29, 23.843], [10.127, 1.789, 25.432], [6.627, 0.321, 24.04], [6.626, 1.787, 25.436], [3.173, 2.768, 21.805], [9.991, 1.53, 20.176], [8.376, 0.639, 25.858], [1.375, 9.704, 24.33], [3.126, 1.787, 25.436], [10.138, 8.038, 21.761], [4.835, 1.636, 21.592], [8.375, 8.334, 25.804], [3.07, 7.968, 21.774], [4.874, 8.332, 25.801], [8.377, 3.081, 25.806], [4.875, 4.449, 24.333], [6.626, 5.569, 24.042], [8.376, 4.456, 24.336], [3.18, 9.293, 20.256], [9.912, 9.374, 20.241], [6.376, 6.774, 20.138], [1.378, 8.333, 25.802], [4.877, 9.703, 24.33], [1.53, 1.725, 21.725], [8.358, 0.187, 20.555], [1.377, 5.892, 25.86], [9.986, 4.214, 19.958], [6.62, 3.042, 23.855], [1.106, 9.934, 18.157], [6.669, 4.306, 20.228], [10.33, 7.424, 11.237], [6.702, 9.951, 15.48], [7.893, 2.964, 18.073], [1.578, 2.63, 18.165], [8.217, 1.667, 21.906], [0.722, 5.323, 14.529], [6.569, 1.398, 19.72], [0.083, 7.248, 16.562], [1.338, 0.106, 20.241], [10.228, 7.84, 14.109], [9.83, 8.627, 18.115], [0.023, 10.211, 13.907], [1.791, 7.221, 15.231], [3.435, 1.139, 19.168], [1.939, 5.413, 18.257], [8.691, 8.878, 16.055], [8.83, 4.158, 14.81], [6.216, 6.242, 14.717], [2.906, 7.742, 17.207], [5.103, 2.563, 15.421], [6.103, 7.694, 18.122], [9.95, 2.693, 18.288], [6.534, 4.163, 15.036], [6.002, 7.918, 15.993], [3.118, 9.815, 17.462], [6.398, 1.191, 16.842], [1.732, 3.848, 15.949], [3.19, 5.615, 15.988], [4.88, 6.786, 12.657]]}, "structure_after_r2SCAN": {"cell_angstrom": [10.5, 10.5, 31.0], "elements": "O O Si O Si Si Si O O O O Si O O O O O O O Si O Si O Si O Si Si O O Si O Si O O O O O Si O O Si O Si Si O O Si O O O O Si Si O O O Si O Si O O O O O O O O Si O Si Si O Hf O O Hf O Hf O O Hf O Hf O O O O O Hf Hf O O Hf O O O O Hf O O Hf O O O O O O O Hf Hf O O O O Hf O Hf O Hf Hf O O Hf Hf Hf O O Hf O O Hf O Hf O O O O Hf O Hf O O O O O O Eu O O O O O O Eu O Eu Lu Lu O O O Eu Lu O Eu Lu Lu O O Lu O Eu O O", "tags": "011100011011011010010101011011011011110001000101111110110001100010011101221111111222212112211211212112111122122121222221122211212222211122112121111111111111111111111111111111", "positions_angstrom": [[1.367, 3.552, 9.166], [6.937, 0.666, 11.474], [6.845, 4.937, 9.666], [4.524, 6.192, 18.273], [2.68, 0.043, 7.371], [1.785, 3.06, 7.67], [7.221, 2.867, 6.055], [6.502, 8.58, 11.264], [8.956, 9.684, 11.095], [1.906, 1.447, 7.603], [0.781, 9.85, 12.093], [3.58, 7.857, 12.421], [5.672, 4.278, 8.758], [3.658, 3.234, 17.12], [4.01, 8.971, 13.546], [3.459, 10.0, 8.717], [3.009, 3.189, 14.148], [0.466, 3.497, 6.745], [2.461, 7.602, 8.697], [3.024, 2.874, 18.55], [6.526, 1.433, 5.654], [3.068, 6.342, 17.517], [8.234, 2.994, 7.407], [7.42, 9.806, 10.721], [9.153, 5.465, 6.677], [6.307, 7.062, 11.788], [7.135, 1.766, 18.122], [6.089, 9.77, 6.888], [8.306, 0.169, 13.802], [7.359, 1.186, 12.956], [8.081, 5.749, 8.996], [10.449, 9.068, 10.97], [6.086, 1.335, 13.933], [5.876, 3.805, 6.268], [2.041, 2.551, 11.626], [1.222, 4.977, 11.338], [6.103, 6.03, 10.584], [1.071, 3.502, 10.743], [10.291, 7.312, 7.99], [7.688, 7.738, 7.465], [4.943, 3.433, 7.579], [4.991, 9.707, 18.314], [8.811, 6.591, 7.798], [9.366, 3.856, 6.525], [3.839, 0.305, 6.223], [3.657, 8.352, 10.879], [5.399, 0.698, 6.62], [4.116, 0.193, 15.596], [10.03, 2.945, 10.89], [9.248, 4.847, 12.519], [8.263, 6.431, 15.344], [2.175, 2.143, 13.19], [8.753, 3.583, 11.629], [5.242, 8.067, 8.678], [7.524, 3.821, 10.622], [7.336, 6.742, 12.944], [3.756, 8.474, 9.249], [8.5, 3.417, 5.135], [6.584, 8.789, 8.055], [1.854, 9.613, 14.957], [0.773, 1.833, 13.955], [1.533, 9.385, 7.075], [3.312, 3.668, 7.368], [7.314, 9.8, 9.104], [3.093, 0.805, 13.191], [0.505, 9.265, 9.467], [5.182, 1.82, 7.81], [9.306, 7.657, 15.403], [8.171, 2.617, 12.838], [3.254, 10.184, 14.313], [1.046, 8.33, 8.253], [2.222, 7.182, 12.975], [8.239, 9.971, 24.248], [4.741, 0.907, 25.775], [3.388, 3.882, 19.844], [0.343, 6.19, 12.559], [1.211, 9.669, 22.106], [4.737, 5.73, 20.438], [8.262, 9.716, 22.186], [4.78, 9.698, 22.07], [9.928, 3.217, 21.629], [9.987, 5.839, 23.966], [1.235, 4.72, 24.252], [2.989, 0.583, 23.963], [2.988, 5.83, 23.957], [8.25, 0.532, 18.299], [9.989, 0.588, 23.955], [4.697, 4.447, 22.11], [1.117, 5.84, 20.264], [6.489, 7.306, 25.348], [1.237, 0.905, 25.776], [2.958, 6.683, 20.339], [4.823, 10.671, 20.169], [1.234, 3.347, 25.726], [7.996, 7.148, 18.366], [8.24, 7.209, 21.632], [4.734, 3.349, 25.73], [8.159, 6.041, 19.996], [2.987, 3.305, 23.77], [6.632, 9.658, 20.26], [6.482, 3.164, 21.601], [8.236, 6.159, 25.782], [10.128, 7.128, 19.889], [10.035, 3.477, 16.256], [1.151, 7.173, 21.877], [1.214, 4.526, 21.921], [9.988, 8.562, 23.769], [6.488, 8.56, 23.765], [6.447, 8.301, 21.737], [9.989, 7.309, 25.354], [4.738, 6.157, 25.771], [4.73, 7.148, 21.989], [9.989, 3.312, 23.768], [8.29, 4.436, 22.124], [2.989, 7.304, 25.344], [2.988, 8.556, 23.761], [9.99, 2.055, 25.35], [6.49, 0.588, 23.958], [6.489, 2.053, 25.353], [3.063, 3.048, 21.74], [9.799, 1.856, 20.099], [8.24, 0.906, 25.776], [1.238, 9.97, 24.247], [2.989, 2.054, 25.354], [10.013, 8.356, 21.688], [4.699, 1.895, 21.522], [8.238, 8.601, 25.721], [2.944, 8.25, 21.699], [4.738, 8.598, 25.719], [8.24, 3.347, 25.723], [4.738, 4.716, 24.251], [6.489, 5.835, 23.96], [8.239, 4.722, 24.253], [3.082, 9.533, 20.149], [9.795, 9.698, 20.182], [6.234, 7.045, 20.092], [1.24, 8.599, 25.72], [4.74, 9.97, 24.247], [1.391, 2.069, 21.645], [8.226, 0.465, 20.501], [1.24, 6.158, 25.777], [9.842, 4.546, 19.937], [6.483, 3.308, 23.772], [1.038, 10.156, 18.003], [6.541, 4.583, 20.204], [10.32, 7.485, 11.212], [6.625, 10.143, 15.504], [7.792, 3.212, 18.02], [1.429, 2.781, 18.345], [8.066, 1.954, 21.847], [0.606, 5.477, 14.486], [6.445, 1.671, 19.664], [0.008, 7.397, 16.496], [1.228, 0.452, 20.09], [10.17, 7.977, 14.041], [9.723, 8.853, 18.048], [-0.041, 10.293, 13.873], [1.696, 7.369, 15.183], [3.412, 1.349, 19.059], [1.806, 5.631, 18.282], [8.658, 9.067, 15.959], [8.733, 4.314, 14.75], [6.186, 6.441, 14.65], [2.807, 7.92, 17.163], [4.999, 2.769, 15.308], [5.959, 7.837, 18.056], [9.841, 3.092, 18.287], [6.421, 4.393, 14.948], [5.918, 8.062, 15.963], [3.056, 9.961, 17.42], [6.252, 1.463, 16.809], [1.646, 3.93, 15.81], [3.042, 5.785, 15.963], [4.874, 6.862, 12.648]]}, "run_times": ["melt and quench of 2 cells with the learned potential PET-MAD, 64 runs (174 atoms): 2,977 to 5,186 s each on 4 vCPUs (AMD EPYC, Intel Xeon).", "r²SCAN relaxation in VASP, 128 runs (174 atoms): 2,202 to 7,858 s each on 16 vCPUs (AMD EPYC, Intel Xeon).", "HSE06 single point in VASP, 4 runs (174 atoms): 1,638 to 2,605 s each on 16 vCPUs (AMD EPYC, Intel Xeon)."]}